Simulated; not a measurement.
{"formula": "NbFe2B2", "space_group": "I4/mmm", "property": "magnetocrystalline anisotropy and orbital moments", "method": {"name": "r²SCAN with spin–orbit coupling, in the projected form, by second variation, summed by tetrahedra, without the spins' canting", "program": "dft", "known_error": "On 20 ferromagnetic metals in our tests, given their measured structures and orders, it had the measured easy direction for 16 and the anisotropy constant within a factor of two for 10, but another order can reverse its sign. r²SCAN has no unique form for spins that can tilt. On 60 random magnets with small cells, in the DFT code but with smearing, older PAW data and coarser k-meshes, the spin–orbit part in its multicollinear form, which we trust less, differed from the projected form's by a median of 21%, and had the other sign for 6."}, "notes": ["The anisotropy is for 0 K, and includes the dipolar energy. We haven't tested the orbital moments against measurements.", "The remaining notes are on the crystal's structure and ground state.", "r²SCAN puts the magnetic metals Cr, Fe and Co too low in energy beside many of their compounds, so one that has been made can seem unstable, most of all where that element is among its competing phases.", "r²SCAN can give a metal moments that are too large, or that the real one lacks, and can choose the wrong order."], "structure": {"cell": {"a": 3.304, "c": 9.209}, "sites": [["Nb", "2a", 0, 0, 0], ["Fe", "4d", 0, 0.5, 0.25], ["B", "4e", 0, 0, 0.4051]], "relaxed_in": "r²SCAN", "starting_structure": "a calculated one from the Open Quantum Materials Database"}, "values": {"anisotropy_constant_MJ_per_m3": -0.11, "anisotropy_energy_meV_per_magnetic_atom": -0.017, "easy_plane_at_right_angles_to": "c", "direction_is_clear_of_the_k_point_error": true, "orbital_moments_μB": {"spins along c": {"Nb": 0.001, "Fe": 0.037}, "spins along a": {"Nb": -0.006, "Fe": 0.045}}}, "ground_state": {"method": "r²SCAN", "program": "dft", "energy_above_hull_meV_per_atom": 45, "magnetic_order": "antiferromagnetic"}, "notes_on_the_results": {"notes": ["In the calculated order, spins are parallel out to 3.30 Å, and opposed in half of the Fe–Fe pairs at 4.60 Å and in none at 4.67 Å. The real crystal's pattern can be another.", "Spin–orbit coupling is added to the collinear state by second variation. In r²SCAN the spin moments within atomic spheres are Fe ±2.15, B ±0.04 μB.", "The spins lie in the plane at right angles to c. Along c they cost 0.0168 meV per magnetic atom more, so K = −0.107 MJ/m³, to within about 0.019 from the k-points and how they are summed.", "In meV per magnetic atom, the energy along a less that along c is made of +0.110 from spin–orbit coupling in second variation with smearing, +0.005 from removing the smearing and −0.132 from the dipolar fields between the atoms (without a sample's shape). Half the change in each element's spin–orbit energy is Nb −0.049, Fe +0.157, B +0.000. That splits what two elements cause together equally between them, and would add up to the first part if second order were exact.", "Orbital moments are means over a site's atoms, projected on orthogonalised (Löwdin) atomic orbitals, in second variation, and positive where parallel to the atom's spin.", "The dipolar part is summed over the spin density of the run without spin–orbit coupling. It leaves out each atom's field on itself, taking an atom to be all the points that lie nearest to it.", "In its projected form, r²SCAN sees the spin density only along the direction that is being tested, so a tilt of the spins away from that direction has no exchange field. Symmetry lets the spins cant when they lie along some of these directions. The projected form leaves out the energy of that canting, which can exceed the whole anisotropy, and reverse its sign.", "The finest k-mesh has 1,568 points. The directions' energies are summed on it by tetrahedra, which have no smearing but converge more slowly with the k-mesh. The density, the spin and orbital moments and the elements' shares have a Gaussian smearing of 0.1 eV. The PAW data and the cutoff, of 561 eV, are the defaults of the DFT code."]}, "run_times": {"this_property": ["r²SCAN single point (20 atoms, 196 k-points, spin-polarised): 39 s on 4 vCPUs (Intel Xeon).", "NumPy and SciPy, dipolar sum over the spin density: 15 s on 4 vCPUs (Intel Xeon).", "r²SCAN single point with force-theorem magnetic anisotropy, continued from the converged state, 2 runs (20 atoms, 196 k-points, spin-polarised): 1.7 min and 6.1 min (1,568-point k-mesh for the non-self-consistent bands) on 4 vCPUs (Intel Xeon).", "Together these used 35 vCPU-minutes."]}}